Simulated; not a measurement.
{"formula": "HfPdSn", "space_group": "F-43m", "property": "Pockels effect", "method": {"name": "r²SCAN perturbation theory for χ⁽²⁾, the Raman tensors, the Born charges and the vibrations at Γ, in a clamped cell at 0 K and at low optical frequency", "program": "The DFT code, with our own scripts for combining those by Veithen, Gonze and Ghosez's formula", "known_error": "In our tests on three crystals whose gaps in r²SCAN are under 1.5 eV, CdSe's r was 0.9 times the measured one, GaAs's 1.4 times, and CuCl's had the wrong sign."}, "notes": ["r is in Voigt's notation, with x, y and z along a, b and c. Symmetry gives the entries that aren't listed, and all change sign in the inverted crystal.", "Each largest value is over all polarisations of the light and directions of the field. The field's sense, which isn't given, is the one that makes r positive, and its parts' signs follow that.", "A field E changes the refractive index n by −n³rE/2.", "A direction in square brackets is a lattice vector's.", "The values leave out spin–orbit coupling.", "The remaining notes are on the crystal's structure and ground state.", "In an intermetallic compound, boride, carbide or silicide of a transition metal, the gap in r²SCAN can be too wide as well as too narrow."], "structure": {"cell": {"a": 6.323}, "sites": [["Hf", "4a", 0, 0, 0], ["Pd", "4c", 0.25, 0.25, 0.25], ["Sn", "4b", 0.5, 0.5, 0.5]], "relaxed_in": "r²SCAN", "starting_structure": "a measured one from the Crystallography Open Database"}, "values": {"largest_r_pm_per_V": 1.07, "largest_n3r_pm_per_V": 76.6, "largest_n3r_over_the_permittivity_along_the_field_pm_per_V": 3.59, "of_the_largest_r": {"light_polarised": "along [111]", "field": "along [111]", "electrons_part_pm_per_V": 1.96, "ions_part_pm_per_V": -0.89, "clamped_permittivity_along_the_field": 21.3, "vibrations_that_give_most": [{"frequency_cm-1": 151, "part_pm_per_V": -0.52, "kinetic_energy": "51% on Hf and 43% on Sn"}, {"frequency_cm-1": 189, "part_pm_per_V": -0.37, "kinetic_energy": "68% on Pd and 27% on Sn"}]}, "r_pm_per_V": {"r41": 0.92}, "electrons_parts_pm_per_V": {"r41": 1.69}, "ions_parts_pm_per_V": {"r41": -0.77}, "refractive_index": 4.158}, "ground_state": {"method": "r²SCAN", "program": "dft", "energy_above_hull_meV_per_atom": 0, "magnetic_order": "none"}, "notes_on_the_results": {"notes": ["The electrons' response keeps r²SCAN's own gap, which is about 0.5 eV on its k-mesh, though a mesh can miss the band edges. The cell is clamped, as above its acoustic resonances, so the part that a piezoelectric strain adds is left out.", "The product n³r is largest for about the same light and field as r.", "The ratio of n³r to the clamped permittivity along the field is largest for about the same light and field as r."]}, "run_times": {"this_property": ["r²SCAN DFPT Raman tensors and χ⁽²⁾ with their ground state (3 atoms, 5×5×5 k-mesh, 8×8×8 k-mesh for the density and further k-points of its own for the field's response): 22 s on 16 vCPUs (AMD EPYC).", "r²SCAN DFPT Γ-point phonons, permittivity and Born charges with their ground state (3 atoms, 6×6×6 k-mesh, 6×6×6 k-mesh for the density and further k-points of its own for the field's response): 22 s on 4 vCPUs (AMD EPYC).", "Together these used 7.3 vCPU-minutes."]}}